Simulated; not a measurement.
{"formula": "BaCa(CO3)2", "space_group": "P321", "property": "point defect", "of": {"defect": "Cl on O's site", "site": ["O", "6g", 0.1791, 0.6539, 0.1807]}, "method": {"name": "HSE06 supercell at one k-point, with the atoms held where r²SCAN left them after a search in PBEsol, and corrected for its size", "program": "VASP 6.6.1, with our DFT code for the band gap and the permittivities, and pydefect 0.10.1 for the correction"}, "notes": ["Only the nearest neighbours are listed, so longer bonds may be left out.", "The remaining notes are on the crystal's structure and ground state.", "The gap in r²SCAN is typically 20 to 30% too narrow, by our tests."], "caution": "Some of these results are doubtful; see the notes after them.", "values": {"host_band_gap_eV": 6.1, "stable_charges": [1, -1], "transition_levels": [{"charges": "+1/-1", "above_valence_band_eV": 3.19, "below_conduction_band_eV": 2.91}]}, "structure": {"cell": {"a": 8.69, "c": 6.125}, "sites": [["Ba", "3e", 0.3122, 0, 0], ["Ca", "3f", 0.6387, 0, 0.5], ["C", "2c", 0, 0, 0.2656], ["C", "2d", "1/3", "2/3", 0.1833], ["C", "2d", "1/3", "2/3", 0.6439], ["O", "6g", 0.0051, 0.8547, 0.2593], ["O", "6g", 0.1791, 0.6539, 0.1807], ["O", "6g", 0.1902, 0.5139, 0.6401]], "relaxed_in": "r²SCAN", "starting_structure": "a measured one from the Crystallography Open Database"}, "ground_state": {"method": "r²SCAN", "program": "our DFT code", "energy_above_hull_meV_per_atom": 0, "magnetic_order": "none"}, "notes_on_the_results": {"notes": ["Charges from +1 to −1 were calculated, in a supercell of 90 atoms whose images lie 10.6 Å apart. There, at one mean-value k-point, away from Γ, VASP relaxed 13 defect structures with PBEsol, and then, with r²SCAN, the best at each charge that the defect held. A relaxation stops, often at its first step in the second functional, once it is predicted to gain under 4 meV more in the first or 8 meV in the second, and that gain is counted. One that runs out of steps may have up to 50 meV left. The size correction (after Kumagai and Oba) uses a static permittivity of 7.0 to 7.9 by axis. Of three sites it is on the one that is lowest at a charge of +1, by 0.02 and 0.30 eV in PBEsol. Its other charges were started only there, and on another site its levels may differ.", "VASP then ran HSE06 on three of the defect's structures and on the perfect cell, with the atoms held. Those are the states that were stable in r²SCAN or might become so, and the hybrid hasn't tested any other charge. The valence-band top is the perfect cell's highest level, moved by r²SCAN's step from its k-point to the true top, and the gap of 6.1 eV is HSE06's by our DFT code.", "As the Fermi level rises through the gap, the defect's charge goes from +1 to −1. (+1/−1) lies 3.19 eV above the valence-band top and 2.91 eV below the conduction-band bottom. It takes more than one electron at once (negative U), and there the charge 0 lies 0.27 eV higher.", "Counting from the valence-band top, the study from r²SCAN's energies, in the same gap, has (+1/−1) at 3.10 eV.", "At a charge of +1, it has 1 C at 1.86 Å, where O had 1 C at 1.29 Å, and lies 0.6 Å off the site. At a charge of −1, it has 1 Ca at 2.68 Å, 6 O at 2.77 to 3.16 Å, 3 Ba at 2.84 to 3.37 Å and 1 C at 2.85 Å, where O had 1 C at 1.29 Å, 4 O at 2.23 to 3.25 Å, 1 Ca at 2.46 Å and 2 Ba at 2.80 to 2.85 Å, and lies 1.1 Å off the site, and 2 C atoms have moved 0.6 to 0.8 Å off their sites.", "HSE06 often makes so wide a gap too narrow, by a few tenths of an eV or, in the widest, by over 2 eV, so levels may lie further from one edge or both than is given, and one just inside the true gap may be missed.", "Another form of this crystal is 3 meV per atom lower, so this one may be unstable to a distortion that this supercell can't hold."], "on_the_method": {"known_error": "Twenty donors' levels were 0.13 eV from measured ones on average, but the eight deeper than 0.1 eV were 0.3 off and the worst 1.2."}}, "run_times": {"this_property": ["Our DFT code, r²SCAN single point (30 atoms, 36 k-points): 22 s on 4 vCPUs (AMD EPYC).", "Our DFT code, HSE06 single point (30 atoms, 18 k-points): 71 s on 16 vCPUs (AMD EPYC).", "Our DFT code, r²SCAN single point with band energies (30 atoms, 60 k-points, bands at 4 k-points): 23 s on 4 vCPUs (AMD EPYC).", "Our DFT code, r²SCAN DFPT Γ-point phonons, permittivity and Born charges with their ground state (30 atoms, 36 k-points, further k-points of its own for the field's response): 93 s on 16 vCPUs (AMD EPYC).", "pydefect, finite-size charge corrections, 14 runs: 2 to 3 s each on 4 vCPUs, summing to 30 s.", "Its runs, timed or not, include those on the perfect crystal, and the semilocal search for the defect's structures."]}}